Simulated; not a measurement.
{"formula": "MoC", "space_group": "P6_3/mmc", "property": "relaxed structure and ground state", "method": {"name": "optB88-vdW", "program": "VASP 6.6.1", "in_general": "The crystal is relaxed with density functional theory in VASP, a plane-wave PAW code, using optB88-vdW, a nonlocal van der Waals functional, with spin. DFT starts from a learned potential's guess (PET-MAD or PET-OMat) where that lies near the starting structure, and from the starting structure too where the guess goes far. A few collinear magnetic orders are tried wherever a moment survives, and the relaxation keeps the starting symmetry unless such an order lowers it. All this is at 0 K, for perfectly ordered crystals, without zero-point energy, spin–orbit coupling or a Hubbard U. VASP gives the energies, forces and stresses, and our own optimiser moves the atoms and the cell, with the stress corrected for the finite cutoff."}, "structure": {"cell": {"a": 3.023, "c": 10.694}, "sites": [["Mo", "4f", "1/3", "2/3", 0.6201], ["C", "2a", 0, 0, 0], ["C", "2c", "1/3", "2/3", 0.25]], "relaxed_in": "optB88-vdW", "starting_structure": "a calculated one from the Materials Project", "before_relaxation": {"space_group": "P6_3/mmc", "cell": {"a": 2.993, "c": 10.93}, "sites": [["Mo", "4f", "1/3", "2/3", 0.6212], ["C", "2a", 0, 0, 0], ["C", "2c", "1/3", "2/3", 0.25]]}}, "values": {"volume_Å3_per_atom": 10.58, "density_g_per_cm3": 8.47, "formation_energy_eV_per_atom": 0.034, "band_gap_eV": 0.0, "magnetic_order": "none"}, "notes_on_the_results": {"notes": ["Relaxed MoC: space group P6_3/mmc, 8 atoms in the primitive cell, 10.58 Å³ per atom, 8.47 g/cm³", "Neighbours: Mo has 6 C (3 at 2.17 and 3 at 2.23 Å) and 10 Mo (1 at 2.78, 6 at 3.02 and 3 at 3.10 Å) [MoC₆ octahedron, angles 85 to 93°]. C1 has 6 Mo at 2.17 Å. C2 has 6 Mo at 2.23 Å.", "DFT ends in this structure both from the starting structure and from a learned potential's guess.", "Formation energy: 0.034 eV per atom, from bcc Mo (space group Im-3m) and graphite (space group P6_3/mmc).", "Magnetism: no moments. No lower state came from starting with parallel spins.", "Band gap (optB88-vdW): none, so it is a metal. The density of states at the Fermi level, averaged over about 0.1 eV, is 0.74 per eV per atom."]}, "run_times": {"this_calculation": ["The learned potential PET-MAD, first guess at the structure, which DFT may not use (8 atoms): 12 s on 4 vCPUs (AMD EPYC).", "VASP, optB88-vdW single point, 5 runs (8 atoms): from 26 s (72 k-points, spin-polarised, light settings) to 77 s (676 k-points) on 16 vCPUs (AMD EPYC), summing to 3.5 min.", "The learned potential PET-OMat, finite-difference Hessian to precondition DFT's relaxation, 3 runs (8 atoms): 9 to 11 s each on 4 vCPUs (AMD EPYC), summing to 31 s.", "VASP, optB88-vdW relaxation, 3 runs (8 atoms): from 73 s (98 k-points, 3 steps) to 4.9 min (676 k-points, 5 steps) on 16 vCPUs (AMD EPYC), summing to 8.9 min.", "VASP, optB88-vdW single point with band energies (8 atoms, 676 k-points, bands at 123 k-points): 2.0 min on 16 vCPUs (AMD EPYC).", "Together these used 3.9 vCPU-hours."]}}